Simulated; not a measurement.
{"formula": "BaSb2F12", "space_group": "P-1", "property": "refractive index and optical absorption", "method": {"name": "r²SCAN+rVV10 by independent particles, moved to HSE06's gap, without excitons, local fields, phonons or spin–orbit coupling", "program": "dft", "known_error": "In our tests on 54 crystals with direct gaps over 1.2 eV, it missed the refractive index measured below the gap by 3% on average, while Abbe numbers were about a quarter too high, and absorption near the edge was often only half the measured."}, "notes": ["Local fields would lower the index and the absorption most for light polarised perpendicular to its layers. In our tests on four layered semiconductors, that index less the one within the layers was 0.2 to 0.6 too high, so a large birefringence may be half the real one, and a small one many times too small or of the wrong sign. If p, d or f levels of Sb form a band edge, spin–orbit coupling mixes them, which can brighten a weak or forbidden transition, though not one that parity forbids, and can shrink the spread between polarisations.", "The onsets rest on HSE06's gap, which is too narrow in such halides, and leave out excitons, which lower a real edge and so take back part of that error. In our tests on five, that gap lay from 1.5 eV under the measured edge of absorption to 0.3 above it.", "The remaining notes are on the crystal's structure and ground state.", "The gap of a halide in r²SCAN+rVV10 is typically 25 to 35% too narrow, by our tests."], "values": {"refractive_index_at_long_wavelengths": 1.49, "electronic_permittivity": 2.23, "refractive_index_at_589_nm": 1.5, "refractive_index_at_589_nm_by_polarisation": {"at 44° from b": 1.5, "at 23° from a": 1.5, "at 31° from c": 1.51}, "birefringence_at_long_wavelengths": 0.014, "birefringence_at_589_nm": 0.014, "abbe_number": 87, "onset_of_direct_absorption_at_1_per_μm_eV": 7.51, "onset_above_band_gap_eV": 0.13, "onset_of_direct_absorption_at_10_per_μm_eV": 7.95, "direct_absorption_at_589_nm_per_μm": 0, "efficiency_of_an_ideal_solar_cell_0.5_μm_thick_by_direct_absorption_percent": 0.0}, "structure": {"cell": {"a": 4.916, "b": 4.923, "c": 8.864, "alpha": 101.96, "beta": 91.98, "gamma": 96.95}, "sites": [["Ba", "1a", 0, 0, 0], ["Sb", "2i", 0.4023, 0.3105, 0.7181], ["F", "2i", 0.1253, 0.4637, 0.8501], ["F", "2i", 0.1724, 0.9657, 0.7027], ["F", "2i", 0.2405, 0.4017, 0.547], ["F", "2i", 0.3116, 0.8524, 0.3812], ["F", "2i", 0.3781, 0.336, 0.2176], ["F", "2i", 0.4593, 0.7797, 0.092]], "relaxed_in": "r²SCAN+rVV10", "starting_structure": "a calculated one from the Materials Project"}, "ground_state": {"method": "r²SCAN+rVV10", "program": "dft", "energy_above_hull_meV_per_atom": 0, "magnetic_order": "none"}, "notes_on_the_results": {"notes": ["Every transition is moved up by 1.51 eV, which makes the least direct gap 7.38 eV, as in HSE06. That is also its band gap.", "The transition across r²SCAN+rVV10's least direct gap, at Γ, is weak: its Kane energy 2|p|²/m is 0.42 eV, as a mean over polarisations. The first transition at that point whose mean Kane energy is 1 eV or more lies 0.18 eV higher.", "Some polarisation reaches 1 per μm at 7.41 eV, and at 7.57 eV all of them do, a spread of 0.16 eV. The first polarisation lies at 12° from a and the last at 23° from c, 86° apart.", "Up to 14 eV, the mean ε₂, smoothed by 0.1 eV, has peaks of 1.2 at 9.2 eV and 3.5 at 11.9 eV.", "The remaining notes are on the crystal's structure and ground state.", "The crystal's relaxation began in space group P1 with 15 atoms in the primitive cell, and ended within 0.03 Å of the higher symmetry of space group P-1."]}, "run_times": {"this_property": ["HSE06 single point with band energies (15 atoms, 24 k-points, bands at 6 k-points): 25 s on 16 vCPUs (AMD EPYC).", "r²SCAN+rVV10 single point with independent-particle optics (15 atoms, 90 k-points, 45-point k-mesh for the optics, 116 bands, k·p interpolation between the k-points): 32 s on 16 vCPUs (AMD EPYC).", "r²SCAN+rVV10 single point with independent-particle optics (15 atoms, 90 k-points, 1 k-point for the optics, 37 empty bands): 20 s on 16 vCPUs (AMD EPYC).", "Together these used 21 vCPU-minutes."]}}